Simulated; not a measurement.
{"formula": "LiZnN", "space_group": "F-43m", "property": "the gap's shift by zero-point motion and by warming, and its slope", "method": {"name": "the gap with temperature, starting from the crystal as relaxed in r²SCAN", "program": "VASP 6.6.1; our DFT code; the learned potential PET-OMAD; the learned potential PET-MAD", "settings": {"functional": "r2SCAN"}, "run_in": "r²SCAN", "by_quantity": ["band gap: r²SCAN's gap plus its shift to 300 K, by r²SCAN's harmonic phonons, and in part a learned potential's expansion of a structure that it relaxed and DFT didn't", "slope of the gap with temperature, zero-point shift of the gap: r²SCAN's harmonic phonons, and in part a learned potential's expansion of a structure that it relaxed and DFT didn't"], "in_general": "Second-order perturbation theory (Allen, Heine and Cardona, non-adiabatic) shifts the ground state's band edges by PBEsol's or r²SCAN's harmonic phonons, corrected for long polar waves. Thermal expansion comes from a learned potential, which relaxes the crystal itself, and its effect from the ground state's method. Anharmonicity, spin–orbit coupling and excitons are omitted. PBE's zero-point shifts mostly lie within 25% of measured ones (Miglio and others, 2020), and slopes are usually too gentle. A run that names no functional takes r²SCAN where the tool allows that for the crystal, and otherwise PBEsol. In our tests on 15 crystals, r²SCAN's zero-point shifts were 40% over measured ones at the median. PBEsol's shifts are ABINIT's or Quantum ESPRESSO 7.5's, with our own pseudopotentials. r²SCAN's are VASP's, from displaced supercells. Our scripts join the sums and work out α, the expansion, supercells' force constants and, outside ABINIT, the longest waves."}, "caution": "Some of these results are doubtful; see the notes after them.", "values": {"zero-point_shift_of_the_gap_with_r²SCAN's_phonons_in_meV": -207, "shift_of_the_gap_at_300_K_from_the_static_crystal's_with_r²SCAN's_phonons_in_meV": -257, "change_of_the_gap_with_temperature_near_300_K_with_r²SCAN's_phonons_in_meV/K": -0.354, "change_of_the_gap_with_temperature_near_300_K_at_a_fixed_lattice_with_r²SCAN's_phonons_in_meV/K": -0.14, "zero-point_shift_of_the_gap_at_a_fixed_lattice_with_r²SCAN's_phonons_in_meV": -141, "shift_of_the_gap_at_300_K_at_a_fixed_lattice_with_r²SCAN's_phonons_in_meV": -155, "band_gap_at_300_K_with_r²SCAN's_phonons_in_eV": 0.8, "Fröhlich_coupling_α_of_the_more_strongly_coupled_carrier_with_r²SCAN's_phonons": 1.1}, "structure": {"cell": {"a": 4.863}, "sites": [["Li", "4a", 0, 0, 0], ["Zn", "4b", 0.5, 0.5, 0.5], ["N", "4c", 0.25, 0.25, 0.25]], "relaxed_in": "r²SCAN", "starting_structure": "a measured one from the Crystallography Open Database"}, "notes_on_the_results": {"notes": ["The gap with temperature, by the non-adiabatic theory of Allen, Heine and Cardona in VASP, with r²SCAN's electrons and harmonic phonons in the ground state's own cell. Between the ground state's band edges this calculation has a gap of 1.08 eV.", "At a fixed lattice, zero-point motion moves the valence edge (at Γ) by +78 meV and the conduction edge (at Γ) by −63, and so the gap by −141. At 300 K these are +82, −74 and −155 meV.", "For comparison, the long-range field of polar phonons alone would bind a hole by 79 meV (α = 1.1, with ⟨√m⟩² = 0.85 electron masses), and an electron by 33 meV (α = 0.47, with ⟨√m⟩² = 0.15 electron masses). That is Fröhlich's αħω, with ε∞ = 6.4, ε₀ = 14.7 and a mean polar phonon of 71 meV. The Born charges and ε∞ are by perturbation theory in our DFT code, with r²SCAN.", "The phonons' mean energy is 45 meV. The atoms' root mean square displacements along one axis at 0 and 300 K are, in pm: Li 7.6 and 9.8; N 5.4 and 6.9; Zn 4.2 and 7.7.", "The thermal expansion is by the quasi-harmonic approximation to first order, in the learned potential PET-OMAD, on a structure that the potential relaxed and DFT didn't. Put on the ground state's own cell, it changes the volume by +1.45% at 0 K and +2.25% at 300 K. In r²SCAN that moves the gap by −66 and −102 meV, with a slope of −0.213 meV/K near 300 K. A second learned potential, PET-MAD, gives its own expansion, likewise of a structure that it relaxed, by which the gap in r²SCAN moves by −63 and −96 meV, with a slope of −0.196 meV/K. Such potentials' expansions are typically 10 to 20% off measurement.", "In all, the gap lies −207 meV from the static crystal's at 0 K, and −257 meV at 300 K. Near 300 K it changes by −0.354 meV/K: −0.140 by vibrations and −0.213 by expansion. With r²SCAN's static gap of 1.05 eV, that leaves 0.80 eV at 300 K.", "The phonons were calculated in one supercell, of 81 atoms and with one wave vector for its electrons, and interpolated to a mesh of 32×32×32, with a correction for longer polar waves. Halving that mesh moves the shifts at 0 and 300 K by 13 and 9 meV, and the slope by 0.03 meV/K. The sum's broadening, of 20 meV, makes the polar phonons' part of the slope a tenth or two too steep. The interpolation has the atoms' dipoles but not their quadrupoles, which overstates the piezoelectric coupling to sound, and can steepen the gap's fall by a few hundredths of a meV/K."], "on_the_method": {"caveats": ["A second learned potential, PET-MAD, gives its own expansion, likewise of a structure that it relaxed, by which the gap in r²SCAN moves by −63 and −96 meV, with a slope of −0.196 meV/K. Such potentials' expansions are typically 10 to 20% off measurement."]}}, "run_times": {"this_calculation": ["Our DFT code, r²SCAN single point, 8 runs (3 atoms): from 3 s to 4 s (both of those: 11×11×11 k-mesh) on 4 vCPUs, summing to 29 s.", "Our DFT code, r²SCAN DFPT permittivity and Born charges with their ground state (3 atoms, 9×9×9 k-mesh, 14×14×14 k-mesh for the density and further k-points of its own for the field's response): 11 s on 4 vCPUs (AMD EPYC).", "The learned potential PET-OMAD, relaxation, and quasi-harmonic phonons in supercells (3-atom unit cell): 30 s on 4 vCPUs (Intel Xeon).", "Our DFT code, r²SCAN single point with band energies, 7 runs (3 atoms, bands at 47 k-points): from 3 s (7×7×7 k-mesh) to 4 s (9×9×9 k-mesh) on 4 vCPUs (AMD EPYC), summing to 22 s.", "The learned potential PET-MAD, relaxation, and quasi-harmonic phonons in supercells (3-atom unit cell): 46 s on 4 vCPUs (Intel Xeon)."]}}